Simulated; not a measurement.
{"series": "Exchange of Me in MMe4 with H2O, in the gas", "what_changes": "the central atom, M", "about": "These values are gathered from the members' own records, and the series may have further members that aren't given here. A pair of members is compared in the methods that have both. The methods disagree on it if two put it in opposite orders, each by more than any stated margin, and it's otherwise too close to tell if one is within that margin. Signs are counted likewise. A percentage is null where the mean size is within the margin. Agreement between methods doesn't show that they're right.", "quantities": [{"quantity": "the reaction's enthalpy at 298 K, in kJ/mol", "methods_and_checks": ["Single points, in Gaussian bases, on PBE0-D3(BJ) structures, with shared vibrational and spin–orbit terms. CCSD(T) is in a triple-zeta basis, with MP2's correction to quadruple zeta. A member may never have been made. The check that follows covers only the members that are marked as within it. On 30 measured exchange enthalpies (nearly all the mean, per ligand, of replacing all of a centre's halides, methyls or hydrides with HF or water), ωB97M-V is off by a mean of 5 kJ/mol (11%), and passes the marks that were set beforehand."], "members": [{"member": "TiMe4", "ωB97M-V": -178.0, "PBE0-D3(BJ)": -173.3, "r²SCAN-D4": -181.2, "ωB97M(2)": -184.3, "CCSD(T)": -181.2}, {"member": "ZrMe4", "ωB97M-V": -189.0, "PBE0-D3(BJ)": -179.6, "r²SCAN-D4": -186.0, "ωB97M(2)": -192.9, "CCSD(T)": -188.6}, {"member": "HfMe4", "note": "In PBE0-D3(BJ), the saddle keeps 1 stray imaginary mode, of up to 50i cm⁻¹, which pushing the atoms that way didn't remove.", "ωB97M-V": -190.1, "PBE0-D3(BJ)": -181.8, "r²SCAN-D4": -189.8, "ωB97M(2)": -192.5, "CCSD(T)": -198.1}, {"member": "VMe4", "ωB97M-V": -155.8, "PBE0-D3(BJ)": -153.3, "r²SCAN-D4": -161.9, "ωB97M(2)": -161.1, "CCSD(T)": -158.2}, {"member": "SiMe4", "note": "It's within the check.", "ωB97M-V": -102.2, "PBE0-D3(BJ)": -95.3, "r²SCAN-D4": -105.7, "ωB97M(2)": -102.9, "CCSD(T)": -103.1}, {"member": "GeMe4", "ωB97M-V": -53.0, "PBE0-D3(BJ)": -48.5, "r²SCAN-D4": -58.2, "ωB97M(2)": -54.6, "CCSD(T)": -51.2}, {"member": "SnMe4", "ωB97M-V": -51.6, "PBE0-D3(BJ)": -47.4, "r²SCAN-D4": -59.3, "ωB97M(2)": -53.6, "CCSD(T)": -49.8}], "agreement": {"margin": 4.0, "all methods": {"on_each_member's_sign": {"agree": 7, "disagree": 0}, "on_each_pair's_order": {"agree": 19, "disagree": 0, "too_close_to_tell": 2}}, "PBE0-D3(BJ) against ωB97M-V": {"on_each_member's_sign": {"agree": 7, "disagree": 0}, "on_each_pair's_order": {"agree": 19, "disagree": 0, "too_close_to_tell": 2}, "mean_difference": 5.79, "mean_absolute_difference_as_percent_of_the_mean_size": 4.4, "mean_absolute_difference_in_changes_between_members_as_percent_of_their_mean_size": 4.1}, "r²SCAN-D4 against ωB97M-V": {"on_each_member's_sign": {"agree": 7, "disagree": 0}, "on_each_pair's_order": {"agree": 19, "disagree": 0, "too_close_to_tell": 2}, "mean_difference": -3.2, "mean_absolute_difference_as_percent_of_the_mean_size": 3.2, "mean_absolute_difference_in_changes_between_members_as_percent_of_their_mean_size": 6.1}, "ωB97M(2) against ωB97M-V": {"on_each_member's_sign": {"agree": 7, "disagree": 0}, "on_each_pair's_order": {"agree": 19, "disagree": 0, "too_close_to_tell": 2}, "mean_difference": -3.17, "mean_absolute_difference_as_percent_of_the_mean_size": 2.4, "mean_absolute_difference_in_changes_between_members_as_percent_of_their_mean_size": 3.4}, "CCSD(T) against ωB97M-V": {"on_each_member's_sign": {"agree": 7, "disagree": 0}, "on_each_pair's_order": {"agree": 19, "disagree": 0, "too_close_to_tell": 2}, "mean_difference": -1.5, "mean_absolute_difference_as_percent_of_the_mean_size": 2.0, "mean_absolute_difference_in_changes_between_members_as_percent_of_their_mean_size": 5.5}}}, {"quantity": "the saddle point's enthalpy over the separate reactants at 298 K, in kJ/mol", "methods_and_checks": ["Single points, in Gaussian bases, on PBE0-D3(BJ) structures, with shared vibrational and spin–orbit terms. CCSD(T) is in a triple-zeta basis, with MP2's correction to quadruple zeta. A member may never have been made. The check that follows covers only the members that are marked as within it. A check on 9 measured activation energies (of β-hydride elimination from alkyls of B, Al and Ga, and of the decay of SiH4, Si2H6 and GeH4) missed its marks, as only 5 gave a saddle in PBE0. With ωB97M-V added for such saddles, 9 of the same cases give one, and ωB97M-V is off by a mean of 10 kJ/mol (6.3%), and most on Si2H6, whose saddle lies under its products. Its changes between like molecules are 83% off, and too few are clear for a verdict. Any complex of the two reactants isn't calculated here. Where a Lewis acid meets a base such as NH3 or H2O, the barrier from their complex can be higher by 100 kJ/mol or more."], "members": [{"member": "TiMe4", "ωB97M-V": 12.8, "PBE0-D3(BJ)": 5.0, "r²SCAN-D4": -1.9, "ωB97M(2)": 8.6, "CCSD(T)": 7.6}, {"member": "ZrMe4", "note": "The saddle lies below the separate reactants, which first bind to each other.", "ωB97M-V": -13.8, "PBE0-D3(BJ)": -16.6, "r²SCAN-D4": -24.5, "ωB97M(2)": -13.6, "CCSD(T)": -12.6}, {"member": "HfMe4", "note": "The saddle lies below the separate reactants, which first bind to each other. In PBE0-D3(BJ), the saddle keeps 1 stray imaginary mode, of up to 50i cm⁻¹, which pushing the atoms that way didn't remove.", "ωB97M-V": -10.2, "PBE0-D3(BJ)": -12.7, "r²SCAN-D4": -19.5, "ωB97M(2)": -10.6, "CCSD(T)": -11.8}, {"member": "VMe4", "ωB97M-V": 31.1, "PBE0-D3(BJ)": 22.0, "r²SCAN-D4": 12.8, "ωB97M(2)": 23.6, "CCSD(T)": 23.2}, {"member": "SiMe4", "ωB97M-V": 196.9, "PBE0-D3(BJ)": 190.2, "r²SCAN-D4": 181.5, "ωB97M(2)": 204.0, "CCSD(T)": 205.3}, {"member": "GeMe4", "ωB97M-V": 204.5, "PBE0-D3(BJ)": 196.8, "r²SCAN-D4": 185.7, "ωB97M(2)": 211.3, "CCSD(T)": 215.8}, {"member": "SnMe4", "ωB97M-V": 140.1, "PBE0-D3(BJ)": 132.5, "r²SCAN-D4": 117.8, "ωB97M(2)": 145.2, "CCSD(T)": 148.3}], "agreement": {"margin": 4.0, "all methods": {"on_each_member's_sign": {"agree": 6, "disagree": 0, "too_close_to_tell": 1}, "on_each_pair's_order": {"agree": 20, "disagree": 0, "too_close_to_tell": 1}}, "PBE0-D3(BJ) against ωB97M-V": {"on_each_member's_sign": {"agree": 7, "disagree": 0}, "on_each_pair's_order": {"agree": 20, "disagree": 0, "too_close_to_tell": 1}, "mean_difference": -6.31, "mean_absolute_difference_as_percent_of_the_mean_size": 7.3, "mean_absolute_difference_in_changes_between_members_as_percent_of_their_mean_size": 2.6}, "r²SCAN-D4 against ωB97M-V": {"on_each_member's_sign": {"agree": 6, "disagree": 0, "too_close_to_tell": 1}, "on_each_pair's_order": {"agree": 20, "disagree": 0, "too_close_to_tell": 1}, "mean_difference": -15.6, "mean_absolute_difference_as_percent_of_the_mean_size": 18.0, "mean_absolute_difference_in_changes_between_members_as_percent_of_their_mean_size": 4.9}, "ωB97M(2) against ωB97M-V": {"on_each_member's_sign": {"agree": 7, "disagree": 0}, "on_each_pair's_order": {"agree": 20, "disagree": 0, "too_close_to_tell": 1}, "mean_difference": 1.01, "mean_absolute_difference_as_percent_of_the_mean_size": 5.1, "mean_absolute_difference_in_changes_between_members_as_percent_of_their_mean_size": 6.0}, "CCSD(T) against ωB97M-V": {"on_each_member's_sign": {"agree": 7, "disagree": 0}, "on_each_pair's_order": {"agree": 20, "disagree": 0, "too_close_to_tell": 1}, "mean_difference": 2.06, "mean_absolute_difference_as_percent_of_the_mean_size": 7.2, "mean_absolute_difference_in_changes_between_members_as_percent_of_their_mean_size": 7.9}}}]}